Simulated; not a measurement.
{"formula": "K3NaP2O6F2", "space_group": "P-3m1", "property": "electric field gradients and quadrupole couplings", "method": {"name": "r²SCAN", "program": "dft", "known_error": "In our tests on 74 crystals, 83 quadrupole couplings of various elements lay typically 10% from the measured ones, and within 25% four times in five, though small ones can be far off."}, "notes": ["The gradients are for atoms at rest. Vzz is the tensor's principal value of largest size. A coupling is the size of eQVzz/h, for the isotope's tabulated quadrupole moment Q (Stone, IAEA, INDC(NDS)-0833, 2021). A site's number counts its element's sites in the structure's order.", "The remaining notes are on the crystal's structure and ground state.", "The gap in r²SCAN is typically 20 to 30% too narrow, by our tests."], "values": {"sites": {"K1": {"Vzz_1e21_V_per_m2": -3.18, "asymmetry": 0.0, "isotope": "39K", "quadrupole_coupling_size_MHz": 4.64, "highest_NQR_line_MHz": 2.32}, "K2": {"Vzz_1e21_V_per_m2": 1.77, "asymmetry": 0.0, "isotope": "39K", "quadrupole_coupling_size_MHz": 2.58, "highest_NQR_line_MHz": 1.29}, "Na": {"Vzz_1e21_V_per_m2": -0.47, "asymmetry": 0.0, "Vzz_axis": "along c", "isotope": "23Na", "quadrupole_coupling_size_MHz": 1.17, "highest_NQR_line_MHz": 0.586}, "P": {"Vzz_1e21_V_per_m2": 9.39, "asymmetry": 0.0}, "O": {"Vzz_1e21_V_per_m2": 7.65, "asymmetry": 0.3, "isotope": "17O", "quadrupole_coupling_size_MHz": 4.74, "highest_NQR_line_MHz": 1.4}, "F": {"Vzz_1e21_V_per_m2": 15.7, "asymmetry": 0.0}}}, "structure": {"cell": {"a": 5.73, "c": 7.351}, "sites": [["K", "1a", 0, 0, 0], ["K", "2d", "1/3", "2/3", 0.3317], ["Na", "1b", 0, 0, 0.5], ["P", "2d", "1/3", "2/3", 0.7554], ["O", "6i", 0.1857, 0.8143, 0.7062], ["F", "2d", "1/3", "2/3", 0.9771]], "relaxed_in": "r²SCAN", "starting_structure": "a measured one from the Crystallography Open Database"}, "ground_state": {"method": "r²SCAN", "program": "dft", "energy_above_hull_meV_per_atom": 0, "magnetic_order": "none"}, "run_times": {"this_property": ["r²SCAN single point with electric field gradients (14 atoms, 240 k-points): 9 s on 4 vCPUs (AMD EPYC)."]}}